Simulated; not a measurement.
{"formula": "Mg2Ir2PdZn5", "space_group": "P4/mbm", "property": "optical response and colour of a metal", "method": {"name": "r²SCAN", "program": "dft", "known_error": "In our tests on 21 metals, its reflectance near 633 nm missed the measured one by 4 percentage points in the median, but by 19 to 28 in copper, TiN and AuAl₂, and in an earlier test by 38 in VN."}, "notes": ["The spectrum is that of independent particles, without local fields or spin–orbit coupling. The free electrons' damping isn't calculated, but taken as 0.1 eV. The transitions between bands are smeared by 0.1 eV, and their lifetimes, which would smooth peaks and dips, are left out.", "A reflectance is a flat surface's at normal incidence, and the colour is that of its mirror reflection in daylight. They and ε are means over polarisations. The film is free-standing and has that mean ε, and the sunlight is AM1.5G. The sphere is far smaller than the wavelength, and a value for a range is a mean over photon energy.", "The lowest plasmon is taken as the first energy at which ε₁ rises through zero with an ε₂ under 2, or under 5 if that zero is sharp. The strongest peak of energy loss can lie far higher. Over 8 eV ε₁ often grazes zero, so the plasmon can be many eV wide, and another zero could have counted. Its energy hasn't been tested against measurement."], "values": {"unscreened_plasma_energy_of_free_electrons_eV": 4.01, "least_unscreened_plasma_energy_over_polarisations_eV": 3.56, "polarisation_of_plasmon_and_onset": "along c", "lowest_plasmon_eV": 14.13, "interband_onset_eV": null, "reflectance_percent": {"450 nm": 42, "550 nm": 50, "633 nm": 59, "650 nm": 60}, "permittivity_at_633_nm": {"ε1": -6.3, "ε2": 13}, "interband_ε2": {"0.5 eV": 93, "0.75 eV": 60, "1 eV": 33, "1.25 eV": 27, "1.5 eV": 20, "2 eV": 12, "3 eV": 10, "5 eV": 8.2}, "plasmonic_quality_−ε1/ε2_at_633_nm": 0.48, "colour_CIELAB": {"L*": 76, "a*": 4, "b*": 9, "C*": 10}, "sunlight_absorbed_by_an_opaque_piece_percent": 40, "daylight_through_a_10_nm_film_percent": 36, "width_of_hyperbolic_range_eV": 0.0, "absorption_of_a_small_sphere_in_water_um2_per_um3": {"400 to 700 nm": 22, "700 to 1350 nm": 5.5}, "mean_interband_ε2_from_800_to_2500_nm": 42}, "structure": {"cell": {"a": 8.951, "c": 3.906}, "sites": [["Mg", "4g", 0.1698, 0.6698, 0], ["Ir", "4g", 0.3739, 0.8739, 0], ["Pd", "2a", 0, 0, 0], ["Zn", "2c", 0, 0.5, 0.5], ["Zn", "8j", 0.0712, 0.1971, 0.5]], "relaxed_in": "r²SCAN", "starting_structure": "a calculated one from the Alexandria database"}, "ground_state": {"method": "r²SCAN", "program": "dft", "energy_above_hull_meV_per_atom": 85, "magnetic_order": "none"}, "notes_on_the_results": {"notes": ["The free electrons' plasma energy is 4.01 eV (3.6 across c and 4.8 along c). The plasmon is given for light polarised along c, where the crystal conducts best. That polarisation's ε₁ first rises through zero at 2.63 eV, but with an ε₂ of 12 that is too damped to count as a plasmon. The lowest zero that is sharp, or has little loss, is the plasmon at 14.13 eV.", "For light polarised along c, the ε₂ of the transitions between bands is already over 1 at 0.3 eV, the lowest energy that is looked at, so no onset is given. A clear window, in which it stays under 1 just above the plasmon, is looked for only where the plasmon lies under 5 eV.", "At 633 nm, depending on the polarisation, it reflects 57% across c and 62% along c, a contrast of 5 points.", "The absorption of a small sphere of it in water has no strong, clear peak between 0.5 and 5 eV, but rises to 63 μm² per μm³ by 5 eV. The sphere's plasmon needs ε₁ near −3.5 and a small ε₂.", "From 3.42 eV to 4.17 eV, ε₁ is negative for one polarisation and positive for another, and that is the widest of several such stretches. But to count as hyperbolic it has to be larger in size than ε₂ in both, and no such range is 0.05 eV wide. Within that stretch it comes nearest at 3.65 eV, where ε is 2.2 + 10i across c and −2.9 + 13i along c."]}, "run_times": {"this_property": ["r²SCAN single point with independent-particle optics (20 atoms, 192 k-points, 96-point k-mesh for the optics, 259 bands, k·p interpolation between the k-points): 6.3 min on 4 vCPUs (Intel Xeon)."]}}